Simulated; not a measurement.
{"formula": "CrMoF6", "space_group": "R-3", "property": "relaxed structure and formation energy", "method": {"name": "r²SCAN+U (U = 1 eV on Cr and 2.7 eV on Mo)", "program": "dft", "known_error": "On oxides and halides with a U in our tests, it missed measured formation enthalpies by 0.03 eV per atom and volumes by 1% on average. Its competing phases and elements may have used any of our builds. Put on one zero, their energies agreed within 0.13 meV per atom in nine of ten, but about one magnetic run in fifty ended in another state."}, "notes": ["The hull is built from a list of measured and predicted phases of these elements, in the same method. Most of those were relaxed by a learned potential and then loosely by DFT, which in a few left the potential's cell as it was.", "The energies of the metals with a U, and of O₂, F₂ and Cl₂, each have a shift that is fitted to measured formation enthalpies.", "In our tests on fluorides of Cr and Co, the method favoured the metal's higher valence by about 0.2 eV per metal atom, which bears on the energy above the hull.", "The formation energy is relative to Cr's fitted energy, Mo's fitted energy and F₂'s fitted energy.", "The relaxed crystal is itself among the listed phases, one from the Materials Project.", "The gap in r²SCAN+U may be too narrow, but a U on Mo or W can also open a gap in a crystal that is really a metal.", "r²SCAN+U can choose the wrong magnetic order, or give one to a crystal that really has none."], "values": {"formation_energy_eV_per_atom": -2.925, "energy_above_hull_meV_per_atom": 0, "band_gap_eV": 3.07, "gap_is_direct": false, "least_direct_gap_eV": 3.82, "density_g_per_cm3": 4.23, "volume_Å3_per_atom": 12.86, "magnetic_order": "ferrimagnetic", "kind_of_order_is_decided_in_this_method": true, "net_moment_μB_per_formula_unit": 0.0, "dimensions_of_bonding": 3, "is_polar": false, "nearest_neighbours_Å": {"Cr–F": 1.91, "Mo–F": 2.06}, "neighbours": {"Cr": "6 F at 1.91 Å [CrF₆ octahedron]", "Mo": "6 F at 2.06 Å [MoF₆ octahedron]", "F": "1 Cr at 1.91 Å and 1 Mo at 2.06 Å (Cr–F–Mo 140°)"}, "shortest_distances_of_other_pairs_Å": {"Cr–Mo": 3.73}, "lowest_mixture_of_other_formulas": [{"formula": "CrF3", "space_group": "R-3c", "share_of_atoms": 0.5, "formation_energy_eV_per_atom": -3.044, "structure_is_from": "the Materials Project"}, {"formula": "MoF3", "space_group": "R-3c", "share_of_atoms": 0.5, "formation_energy_eV_per_atom": -2.795, "structure_is_from": "the Materials Project"}], "energy_above_that_mixture_meV_per_atom": -6}, "structure": {"cell": {"a": 5.067, "c": 13.883}, "sites": [["Cr", "3a", 0, 0, 0], ["Mo", "3b", 0, 0, 0.5], ["F", "18f", 0.0156, 0.3725, 0.7467]], "relaxed_in": "r²SCAN+U (U = 1 eV on Cr and 2.7 eV on Mo)", "before_relaxation": {"source": "a calculated one from the Materials Project", "space_group": "P-1", "cell": {"a": 5.626, "b": 5.627, "c": 5.643, "alpha": 118.56, "beta": 118.43, "gamma": 90.24}, "sites": [["Cr", "1a", 0, 0, 0], ["Mo", "1e", 0.5, 0.5, 0], ["F", "2i", 0.1777, 0.2625, 0.9387], ["F", "2i", 0.2537, 0.7454, 0.9235], ["F", "2i", 0.3398, 0.2581, 0.5349]]}}, "notes_on_the_results": {"notes": ["DFT reaches this structure both by itself and after a learned potential has taken the relaxation's first steps. No distortion of lower symmetry was looked for, except any that an order of spins or orbitals brings, so the crystal may be unstable against one.", "The crystal's relaxation began in space group P-1 with 8 atoms in the primitive cell, and ended within 0.03 Å of the higher symmetry of space group R-3.", "Through its 6 F, Cr shares corners with 6 Mo. Through its 6 F, Mo shares corners with 6 Cr.", "No other structure of this formula was found to lie lower.", "Occupations of the d shells' natural orbitals, out of 1 for each spin, with U = 1 eV on Cr and 2.7 eV on Mo: Cr, majority 0.97 × 3, 0.23 × 2 and minority 0.20 × 2, 0.10, 0.08 × 2; Mo, majority 0.98 × 3, 0.22 × 2 and minority 0.19 × 2, 0.09, 0.08 × 2.", "The band gap runs from the top of the valence bands at the zone-boundary point k = (0, 0, 1.5) in the spin of the negative moments to the bottom of the conduction bands at the zone-boundary point k = (0, 0.5, 1) in the other. The least direct gap within one spin lies at the zone-boundary point k = (0, 0.5, 1). Here k is in the reciprocal axes of the conventional cell."]}, "run_times": {"relaxation_and_ground_state": ["r²SCAN+U single point, 11 runs (8 atoms): from 9 s (108 k-points, light settings) to 20 s (4×4×4 k-mesh, spin-polarised) on 4 vCPUs (AMD EPYC), summing to 2.6 min.", "r²SCAN+U single point, 14 runs (spin-polarised): from 8 s (16 atoms, 54 k-points, light settings) to 33 s (32 atoms, 112 k-points) on 16 vCPUs, summing to 3.7 min.", "r²SCAN+U search for the lowest filling of the orbitals, 2 runs (8 atoms, 3×3×3 k-mesh, spin-polarised, light settings): 63 s to 2.0 min each on 4 vCPUs (AMD EPYC).", "r²SCAN+U relaxation, 9 runs (spin-polarised): from 5 s (8 atoms, 60 k-points, 2 steps) to 34 s (8 atoms, 7×7×7 k-mesh, 9 steps) on 16 vCPUs, summing to 2.8 min.", "r²SCAN+U single point with band energies, 2 runs (8 atoms, 448 k-points, spin-polarised): 14 s (bands at 28 k-points) and 16 s (bands at 262 k-points) on 16 vCPUs (AMD EPYC).", "Together these used 2.2 vCPU-hours."]}}